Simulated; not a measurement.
{"formula": "Zr3MnPd12", "space_group": "P4/mmm", "property": "magnetic moments under pressure", "method": {"name": "r²SCAN, from cells of slightly less and more volume with the shape and atoms relaxed, at 0 K", "program": "dft", "known_error": "In our tests of r²SCAN on three strongly magnetic metals, the net moment's fall with pressure was within 12% of the measured one in two of them, but three times too small in YFe₂, and in 29 crystals whose d ln m/d ln V was 1 or more, another meta-GGA found no magnetic order in half, and typically differed by a factor of two in the rest."}, "notes": ["The remaining notes are on the crystal's structure and ground state.", "r²SCAN can give a metal moments that are too large, or that the real one lacks, and can choose the wrong order."], "caution": "The crystal's structure or ground state is in some doubt; see the notes after the results.", "values": {"log_moment_slope_with_log_volume": 0.18, "hydrostatic_bulk_modulus_GPa": 176}, "structure": {"cell": {"a": 3.981, "c": 15.883}, "sites": [["Zr", "1a", 0, 0, 0], ["Zr", "2g", 0, 0, 0.2569], ["Mn", "1b", 0, 0, 0.5], ["Pd", "1c", 0.5, 0.5, 0], ["Pd", "1d", 0.5, 0.5, 0.5], ["Pd", "2h", 0.5, 0.5, 0.2505], ["Pd", "4i", 0, 0.5, 0.1253], ["Pd", "4i", 0, 0.5, 0.3766]], "relaxed_in": "r²SCAN", "starting_structure": "a calculated one from the Alexandria database"}, "ground_state": {"method": "r²SCAN", "program": "dft", "energy_above_hull_meV_per_atom": 0, "magnetic_order": "antiferromagnetic", "kind_of_order_is_decided_in_this_method": false}, "notes_on_the_results": {"notes": ["With 2% less and more volume (steps of 0.02 in ln V), and the shape and atoms relaxed, in the same magnetic order, the pressure changes by +3.71 and −3.35 GPa, which is a bulk modulus of 176 GPa. Each 1% of volume changes a by 0.33% and c by 0.34%.", "The integral of the spin density's size, which is 0.32 μB per atom, changes by −0.36% when squeezed and by +0.34% when stretched, so d ln m/d ln V is 0.18.", "The remaining notes are on the crystal's structure and ground state.", "The magnetic order is undecided, since the lowest states are too close to rank with confidence."]}, "run_times": {"this_property": ["r²SCAN relaxation in a fixed cell, 5 runs (32 atoms, 196 k-points, spin-polarised): from 2.7 min to 5.5 min (both of those: 3 steps) on 16 vCPUs (Intel Xeon), summing to 18 min."]}}